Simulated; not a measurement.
{"material": "amorphous Al₃₁Si₁₆Te₅₃ oxide", "family": "optical oxide films and glasses", "design": {"base": "Te", "second": "Al", "second_percent": 31, "third": "Si", "third_percent": 16, "fourth": null, "fourth_percent": 0}, "nominal_atomic_percent": {"Al": 10.9, "O": 64.85, "Si": 5.62, "Te": 18.63}, "method": "One cell of this glass, which learned potentials quenched from the melt and DFT then relaxed. One cell's values scatter about the glass's. Springs kept the hot anions from pairing. So fast a quench leaves more disorder than a real glass has, and the composition may really crystallise or unmix. VASP then calculated the cells in r²SCAN+rVV10 at one k-point, without spin. A cell counts as relaxed if no force is over 0.15 eV/Å. A learned potential proposes how the ions follow a strain or a field, and directions in which it slides are pinned. That can leave one cell's modulus a fifth too high. The moduli are Voigt's averages, an upper bound. Neighbours are counted within 1.32 times the cation's usual distance to its three nearest anions, and their means are over the cations. The mean bond length averages each kind of bond's median. The formation energy is from the elements' crystals and molecules, whose runs had their own cutoff and k-meshes, with no correction. The electrons' responses are plain r²SCAN's. The spectrum is of independent electrons on a finer mesh, with the empty bands raised by HSE06's shift. Tauc's line is fitted where α is 30,000 to 200,000 per cm, and no gap is given where it ends well below the cells' lowest transitions. The index is at 633 nm, from ε∞ in a finite field, with that spectrum's dispersion.", "check_against_measurements": {"summary": "Against measurements on dense films and bulk glasses of oxides and oxynitrides, this method's mean error, and its root-mean-square error in a change, were: density 1% low and 5% (45 cases); Young's modulus 18% low and 21% (29 cases); index 1% high and 3% (34 cases); dielectric constant κ 3% low and 37% (76 cases); Tauc gap 13% low and 23% (31 cases, and 1 with no value). Over amorphous materials of all sorts, they were 1% high and 2% for 50 bond lengths, and 1% high and 13% for 53 coordination numbers. No formation energy or thermal conductivity was compared.", "properties": {"density": {"bar": "met", "least_change_taken_as_resolved": "12%"}, "Young's modulus": {"bar": "missed, with an error in a change of 21% (23% among films), against a bar of 11% and 64% for predicting no change", "least_change_taken_as_resolved": "26%"}, "refractive index": {"bar": "missed, with an error in a change of 4.1% among films, against a bar of 3.5% and 19% for predicting no change", "least_change_taken_as_resolved": "7%"}, "dielectric constant κ": {"bar": "missed, with an error in a change of 37% (45% among films), against a bar of 15% and 90% for predicting no change", "least_change_taken_as_resolved": "57%"}, "Tauc gap": {"bar": "missed, with an error in a change of 23%, against a bar of 9% and 39% for predicting no change", "least_change_taken_as_resolved": "26%"}, "mean bond length": {"bar": "missed, with an error in a change of 2.7% among films, against a bar of 2% and 22% for predicting no change", "least_change_taken_as_resolved": "4%"}, "mean coordination number": {"bar": "missed, with an error in a change of 13% (15% among films), against a bar of 10% and 69% for predicting no change", "least_change_taken_as_resolved": "17%"}}}, "atoms_in_the_cell": {"Al": 12, "O": 66, "Si": 5, "Te": 19}, "density_g_per_cm3": 4.52, "youngs_modulus_gpa": 61.219, "mean_coordination": 3.972, "mean_bond_length_angstrom": 1.835, "formation_energy_ev_per_atom": -1.966, "static_dielectric_constant": 13.088, "refractive_index": 1.932, "tauc_gap_ev": 4.021, "bulk_modulus_gpa": 41.267, "shear_modulus_gpa": 24.434, "electronic_dielectric_constant": 3.575, "hse06_gap_between_levels_at_gamma_ev": 4.204, "failures": [], "structure_from_the_learned_potential": {"cubic_cell_side_angstrom": 11.262, "positions_angstrom": {"Al": [[7.396, 8.848, 8.863], [5.139, 3.703, 8.781], [9.621, 10.887, 1.744], [1.004, 10.684, 0.458], [7.852, 5.79, 9.126], [2.61, 9.31, 6.019], [5.068, 1.864, 11.23], [9.898, 9.376, 10.348], [1.977, 2.171, 10.501], [1.191, 0.555, 5.129], [5.001, 9.989, 10.412], [6.816, 0.372, 1.39]], "O": [[10.621, 4.043, 3.099], [6.847, 4.845, 1.953], [6.236, 5.131, 8.849], [4.59, 11.014, 9.021], [5.842, 7.186, 6.246], [10.503, 10.576, 0.263], [1.613, 3.842, 11.152], [10.123, 8.403, 5.109], [0.415, 6.011, 4.746], [3.675, 4.816, 8.096], [1.217, 8.282, 6.512], [8.968, 1.952, 9.108], [3.389, 1.754, 0.28], [10.359, 9.865, 2.971], [1.027, 1.371, 0.732], [1.958, 10.464, 7.567], [5.704, 4.488, 6.087], [5.583, 0.096, 0.133], [0.525, 2.317, 9.401], [6.13, 11.15, 2.985], [8.914, 2.393, 4.47], [1.6, 10.956, 10.055], [1.162, 8.813, 0.259], [1.344, 1.602, 6.601], [2.519, 4.105, 5.678], [7.962, 5.64, 10.917], [10.353, 2.789, 7.176], [8.987, 6.372, 2.235], [5.242, 6.336, 0.521], [5.653, 9.58, 4.982], [8.488, 10.601, 4.66], [9.065, 4.6, 8.689], [11.019, 9.166, 8.988], [9.896, 1.255, 2.271], [5.442, 8.456, 2.626], [0.243, 5.917, 0.919], [6.728, 9.444, 7.365], [7.978, 10.278, 1.661], [2.854, 7.952, 2.061], [1.163, 5.802, 7.383], [1.987, 10.762, 1.986], [7.775, 2.87, 6.967], [6.372, 1.242, 5.471], [10.027, 3.436, 0.524], [3.032, 1.985, 9.011], [1.109, 1.66, 3.752], [2.55, 10.776, 5.031], [8.526, 10.127, 9.529], [4.313, 3.787, 2.062], [4.988, 2.455, 7.407], [8.329, 5.723, 6.099], [8.288, 7.399, 8.759], [6.152, 8.781, 10.074], [4.247, 5.715, 3.967], [4.078, 9.005, 6.984], [3.651, 9.237, 11.149], [8.025, 1.04, 0.137], [6.309, 3.307, 3.839], [2.738, 6.718, 10.931], [6.017, 2.383, 9.835], [3.103, 8.252, 4.607], [1.877, 4.176, 3.122], [9.628, 7.992, 0.17], [10.936, 10.99, 5.383], [6.106, 2.201, 1.438], [4.335, 4.26, 10.368]], "Si": [[2.638, 8.139, 0.454], [10.035, 9.935, 4.562], [5.902, 3.579, 2.308], [8.972, 3.205, 7.989], [5.585, 8.814, 6.443]], "Te": [[2.922, 5.696, 6.628], [2.32, 1.382, 2.174], [3.292, 5.395, 2.464], [9.269, 2.993, 2.35], [6.793, 5.892, 5.169], [0.033, 1.271, 7.941], [10.507, 7.359, 1.726], [1.63, 9.31, 9.062], [4.488, 6.12, 10.029], [6.964, 9.508, 3.474], [11.049, 7.065, 6.324], [7.497, 0.82, 9.628], [7.179, 6.538, 1.056], [0.693, 3.997, 4.617], [11.192, 4.563, 10.813], [3.748, 9.287, 3.209], [5.153, 2.783, 5.378], [8.266, 1.282, 5.782], [3.683, 0.781, 7.759]]}}, "structure_relaxed_by_dft": {"cubic_cell_side_angstrom": 11.316, "positions_angstrom": {"Al": [[7.417, 8.887, 8.937], [5.119, 3.697, 8.863], [9.691, 10.943, 1.757], [1.012, 10.737, 0.456], [7.845, 5.809, 9.19], [2.629, 9.385, 6.04], [5.099, 1.846, 0.012], [9.943, 9.439, 10.403], [2.009, 2.184, 10.564], [1.171, 0.563, 5.147], [5.018, 10.043, 10.483], [6.868, 0.36, 1.404]], "O": [[10.669, 4.038, 3.139], [6.87, 4.826, 1.932], [6.217, 5.146, 8.938], [4.594, 11.074, 9.092], [5.88, 7.231, 6.301], [10.564, 10.626, 0.269], [1.603, 3.841, 11.227], [10.207, 8.437, 5.118], [0.424, 6.069, 4.735], [3.671, 4.766, 8.11], [1.228, 8.349, 6.526], [8.954, 1.945, 9.124], [3.418, 1.766, 0.291], [10.425, 9.918, 2.979], [1.058, 1.364, 0.737], [1.981, 10.529, 7.615], [5.696, 4.531, 6.105], [5.621, 0.088, 0.153], [0.56, 2.296, 9.442], [6.174, 11.174, 2.995], [8.963, 2.336, 4.458], [1.62, 11.003, 10.112], [1.173, 8.864, 0.247], [1.316, 1.616, 6.621], [2.571, 4.17, 5.642], [7.991, 5.689, 10.982], [10.402, 2.813, 7.257], [9.045, 6.394, 2.205], [5.288, 6.36, 0.477], [5.754, 9.633, 5.028], [8.519, 10.598, 4.665], [9.025, 4.602, 8.731], [11.072, 9.27, 9.037], [9.979, 1.266, 2.249], [5.444, 8.489, 2.688], [0.223, 5.944, 0.874], [6.753, 9.492, 7.442], [8.051, 10.352, 1.674], [2.865, 7.98, 2.063], [1.213, 5.842, 7.346], [1.952, 10.802, 2.006], [7.829, 2.879, 6.933], [6.416, 1.264, 5.481], [10.118, 3.448, 0.556], [3.081, 2.0, 9.063], [1.115, 1.664, 3.757], [2.54, 10.848, 5.057], [8.544, 10.181, 9.606], [4.336, 3.776, 2.125], [5.061, 2.449, 7.464], [8.324, 5.744, 6.119], [8.277, 7.422, 8.818], [6.166, 8.835, 10.138], [4.265, 5.804, 3.907], [4.11, 9.086, 6.985], [3.666, 9.302, 11.229], [8.044, 1.058, 0.124], [6.342, 3.341, 3.892], [2.765, 6.767, 10.986], [6.007, 2.389, 9.919], [3.12, 8.317, 4.626], [1.868, 4.256, 3.112], [9.698, 8.038, 0.158], [10.966, 11.051, 5.391], [6.139, 2.184, 1.487], [4.294, 4.304, 10.426]], "Si": [[2.649, 8.188, 0.447], [10.089, 9.969, 4.569], [5.931, 3.57, 2.348], [8.983, 3.211, 8.016], [5.632, 8.87, 6.485]], "Te": [[2.99, 5.705, 6.659], [2.311, 1.35, 2.206], [3.324, 5.397, 2.422], [9.342, 2.992, 2.36], [6.793, 5.944, 5.2], [0.031, 1.297, 7.971], [10.553, 7.376, 1.701], [1.623, 9.388, 9.102], [4.494, 6.14, 10.065], [6.999, 9.546, 3.504], [11.147, 7.112, 6.323], [7.515, 0.819, 9.686], [7.196, 6.53, 1.082], [0.721, 4.076, 4.62], [11.253, 4.56, 10.865], [3.755, 9.302, 3.201], [5.206, 2.799, 5.434], [8.31, 1.277, 5.797], [3.73, 0.792, 7.823]]}}, "run_times": ["melt and quench on the learned potential PET-MAD-S 1.6 (with VASP's single points, to correct its pressure), 6 runs (97 to 102 atoms): 10,353 to 11,316 s each on 4 vCPUs (AMD EPYC).", "r²SCAN+rVV10 relaxation in VASP, 6 runs (97 to 102 atoms): 433 to 1,864 s each on 16 vCPUs (AMD EPYC, Intel Xeon).", "r²SCAN response to a field in VASP, 4 runs (97 to 102 atoms): 1,085 to 2,059 s each on 16 vCPUs (AMD EPYC).", "r²SCAN+rVV10 force constants in VASP, 4 runs (97 to 102 atoms): 503 to 1,031 s each on 16 vCPUs (AMD EPYC).", "r²SCAN+rVV10 elastic constants in VASP, 6 runs (97 to 102 atoms): 626 to 1,027 s each on 16 vCPUs (AMD EPYC, Intel Xeon).", "HSE06 levels in VASP, 4 runs (97 to 102 atoms): 145 to 281 s each on 16 vCPUs (AMD EPYC).", "r²SCAN optical spectrum in VASP, 4 runs (97 to 102 atoms): 480 to 773 s each on 16 vCPUs (AMD EPYC)."]}